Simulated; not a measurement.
{"formula": "MnNi2Al5", "space_group": "I4/mmm", "property": "electric field gradients and quadrupole couplings", "method": {"name": "r²SCAN", "program": "our DFT code", "known_error": "In our tests on 74 crystals, none a known magnet or with a U, 83 quadrupole couplings lay typically 10% from the measured ones, but small ones can be far off, and in four salts with nearly degenerate d orbitals Fe's Mössbauer splittings were mostly 1.6 to 3 times too large."}, "notes": ["The gradients are for atoms at rest. Vzz is the tensor's principal value of largest size. A coupling is the size of eQVzz/h, for the isotope's tabulated quadrupole moment Q (Stone, IAEA, INDC(NDS)-0833, 2021). A site's number counts its element's sites in the structure's order.", "The gradient at Ni is less sure than the known error says. In our repeats of gradients over 0.3 × 10²¹ V/m² that passed our other checks, our DFT code's and VASP's sizes differed by over a quarter at 17 of 48 sites of Ni and 12 of 44 of Ir, against 4% of all others.", "The gradients are those of the magnetic state, whose order, uneven filling of the orbitals or slight distortion can give a site a gradient or an asymmetry that the structure's symmetry forbids. Where it makes a site's atoms differ, the largest is given. An NQR line leaves out the hyperfine field of that order, which would split it.", "The remaining notes are on the crystal's structure and ground state.", "r²SCAN can give a metal moments that are too large, or that the real one lacks, and can choose the wrong order."], "caution": "Some of these results are doubtful; see the notes after them.", "structure": {"cell": {"a": 3.865, "c": 14.099}, "sites": [["Mn", "2a", 0, 0, 0], ["Ni", "4e", 0, 0, 0.2474], ["Al", "2b", 0, 0, 0.5], ["Al", "8g", 0, 0.5, 0.14]], "relaxed_in": "r²SCAN", "starting_structure": "a calculated one from the Alexandria database"}, "values": {"sites": {"Mn": {"Vzz_1e21_V_per_m2": -0.95, "asymmetry": 0.0, "isotope": "55Mn", "quadrupole_coupling_size_MHz": 7.62, "highest_NQR_line_MHz": 2.29}, "Ni": {"Vzz_1e21_V_per_m2": 0.36, "asymmetry": 0.0, "isotope": "61Ni", "quadrupole_coupling_size_MHz": 1.41, "highest_NQR_line_MHz": 0.705}, "Al1": {"Vzz_1e21_V_per_m2": 1.38, "asymmetry": 0.0, "Vzz_axis": "along c", "isotope": "27Al", "quadrupole_coupling_size_MHz": 4.88, "highest_NQR_line_MHz": 1.46}, "Al2": {"Vzz_1e21_V_per_m2": 0.55, "asymmetry": 0.63, "Vzz_axis": "at right angles to c", "isotope": "27Al", "quadrupole_coupling_size_MHz": 1.97, "highest_NQR_line_MHz": 0.553}}}, "ground_state": {"method": "r²SCAN", "program": "our DFT code", "energy_above_hull_meV_per_atom": 56, "magnetic_order": "ferromagnetic"}, "notes_on_the_results": {"notes": ["By Löwdin's projections, Al1's p orbital along the axis of Vzz holds 0.67 electrons, and the two across it 0.82 each on average; Al2's p orbital along the axis of Vzz holds 0.75 electrons, and the two across it 0.83 each on average. These counts move charge from anions to cations, so they compare only between sites with like neighbours, and to about 0.03 electron. In our tests an imbalance of under 0.2 electron followed the gradient poorly.", "At Mn and Ni, a coarser mesh of k-points may change the gradient by up to a quarter, or by 0.04 × 10²¹ V/m² where it is small."]}, "run_times": {"this_property": ["Our DFT code, r²SCAN single point with electric field gradients, 2 runs (8 atoms, spin-polarised): 26 s (1,728 k-points) and 41 s (3,888 k-points) on 16 vCPUs (AMD EPYC).", "Our DFT code, r²SCAN single point (8 atoms, 972 k-points, spin-polarised): 49 s on 4 vCPUs (AMD EPYC).", "Together these used 21 vCPU-minutes."]}}